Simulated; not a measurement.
{"series": "On β-PbF₂(111), one Pb atom takes one I after another", "what_changes": "their number", "about": "These values are gathered from the members' own records, and the series may have further members that aren't given here. A pair of members is compared in the methods that have both. The methods disagree on it if two put it in opposite orders, each by more than any stated margin, and it's otherwise too close to tell if one is within that margin. Signs are counted likewise. A percentage is null where the mean size is within the margin. Agreement between methods doesn't show that they're right.", "quantities": [{"quantity": "the energy to take up the last ligand from its acid, in eV", "methods_and_checks": ["A model of a step in thermal atomic layer etching. Materials and reagents are varied systematically, so this pair needn't be a known or workable etch. Each value is the energy of its equation's right side less the left, so a large positive one is a very unfavourable step. What isn't in square brackets is a gas. Each gas is the one written molecule, though some would condense or form dimers, as those of Al and Ga do strongly. Plane-wave PAW DFT, with no zero-point terms. Learned potentials proposed the structures, r²SCAN+rVV10 converged them, and any other method is a single point on those. RPBE has no dispersion term, so can put a state that dispersion binds, as it does a large adsorbed molecule, far too high. This sort missed our check against the temperatures at which chlorosilanes and TiCl₄ begin to etch fluoride powders, which tests only an order. Over 17 cases, the energy of an atom's whole removal from one flat face in r²SCAN+rVV10 put 28 of 38 like pairs (74%) in the measured order, where the mark was 75% and chance gives 50%. Those cases rest on seven slabs, and no other ligand or sort of surface was tested. With two or more ligands on the atom, one search alone can miss a far lower form. "], "members": [{"member": "1", "note": "[surface] + HI → [Pb with 1 I] + HF. With 1 I, 1 of the surface's own F has gone to a new site, and that state's energy includes this, on which the methods can differ much. With a first anionic ligand this site rebuilds locally, which in three cases gained only 0.1 to 0.2 eV in r²SCAN+rVV10. The other methods probably differ mostly over that, and not over the exchange. The vacancy rebuilds likewise. The whole face can rebuild to a lower form. Its own record lists a doubt.", "r²SCAN+rVV10": -0.75, "HSE06-D3(BJ)": -0.69, "rev-vdW-DF2": -0.17, "RPBE": 0.53, "ωB97M-V": -0.72}, {"member": "2", "note": "[Pb with 1 I] + HI → [Pb with 2 I] + HF. With 1 I, 1 of the surface's own F has gone to a new site, and that state's energy includes this, on which the methods can differ much. With 2 I, 1 of the surface's own F has gone to a new site, and that state's energy includes this, on which the methods can differ much. With a first anionic ligand this site rebuilds locally, which in three cases gained only 0.1 to 0.2 eV in r²SCAN+rVV10. The other methods probably differ mostly over that, and not over the exchange. The vacancy rebuilds likewise. The whole face can rebuild to a lower form. Its own record lists a doubt.", "r²SCAN+rVV10": -0.54, "HSE06-D3(BJ)": -0.84, "rev-vdW-DF2": -0.45, "RPBE": -0.34, "ωB97M-V": -0.54}], "agreement": {"margin": 0.03, "all methods but RPBE": {"on_each_member's_sign": {"agree": 2, "disagree": 0}, "on_each_pair's_order": {"agree": 0, "disagree": 1}}, "all methods": {"on_each_member's_sign": {"agree": 1, "disagree": 1}, "on_each_pair's_order": {"agree": 0, "disagree": 1}}, "HSE06-D3(BJ) against r²SCAN+rVV10": {"on_each_member's_sign": {"agree": 2, "disagree": 0}, "on_each_pair's_order": {"agree": 0, "disagree": 1}, "mean_difference": -0.12, "mean_absolute_difference_as_percent_of_the_mean_size": 27.9, "mean_absolute_difference_in_changes_between_members_as_percent_of_their_mean_size": 171.4}, "rev-vdW-DF2 against r²SCAN+rVV10": {"on_each_member's_sign": {"agree": 2, "disagree": 0}, "on_each_pair's_order": {"agree": 0, "disagree": 1}, "mean_difference": 0.335, "mean_absolute_difference_as_percent_of_the_mean_size": 51.9, "mean_absolute_difference_in_changes_between_members_as_percent_of_their_mean_size": 233.3}, "ωB97M-V against r²SCAN+rVV10": {"on_each_member's_sign": {"agree": 2, "disagree": 0}, "on_each_pair's_order": {"agree": 1, "disagree": 0}, "mean_difference": 0.015, "mean_absolute_difference_as_percent_of_the_mean_size": 2.3, "mean_absolute_difference_in_changes_between_members_as_percent_of_their_mean_size": 14.3}, "RPBE against r²SCAN+rVV10": {"on_each_member's_sign": {"agree": 1, "disagree": 1}, "on_each_pair's_order": {"agree": 0, "disagree": 1}, "mean_difference": 0.74, "mean_absolute_difference_as_percent_of_the_mean_size": 114.7, "mean_absolute_difference_in_changes_between_members_as_percent_of_their_mean_size": 514.3}}}, {"quantity": "the energy for the atom to leave with its ligands, in eV", "methods_and_checks": ["A model of a step in thermal atomic layer etching. Materials and reagents are varied systematically, so this pair needn't be a known or workable etch. Each value is the energy of its equation's right side less the left, so a large positive one is a very unfavourable step. What isn't in square brackets is a gas. Each gas is the one written molecule, though some would condense or form dimers, as those of Al and Ga do strongly. Plane-wave PAW DFT, with no zero-point terms. Learned potentials proposed the structures, r²SCAN+rVV10 converged them, and any other method is a single point on those. RPBE has no dispersion term, so can put a state that dispersion binds, as it does a large adsorbed molecule, far too high. This sort missed our check against the temperatures at which chlorosilanes and TiCl₄ begin to etch fluoride powders, which tests only an order. Over 17 cases, the energy of an atom's whole removal from one flat face in r²SCAN+rVV10 put 28 of 38 like pairs (74%) in the measured order, where the mark was 75% and chance gives 50%. Those cases rest on seven slabs, and no other ligand or sort of surface was tested. With two or more ligands on the atom, one search alone can miss a far lower form. "], "members": [{"member": "1", "note": "[Pb with 1 I] → [vacancy] + PbFI. With 1 I, 1 of the surface's own F has gone to a new site, and that state's energy includes this, on which the methods can differ much. With a first anionic ligand this site rebuilds locally, which in three cases gained only 0.1 to 0.2 eV in r²SCAN+rVV10. The other methods probably differ mostly over that, and not over the exchange. The vacancy rebuilds likewise. The whole face can rebuild to a lower form. Its own record lists a doubt.", "r²SCAN+rVV10": 2.94, "HSE06-D3(BJ)": 3.12, "rev-vdW-DF2": 2.88, "RPBE": 1.8, "ωB97M-V": 2.99}, {"member": "2", "note": "[Pb with 2 I] → [vacancy] + PbI₂. With 2 I, 1 of the surface's own F has gone to a new site, and that state's energy includes this, on which the methods can differ much. With a first anionic ligand this site rebuilds locally, which in three cases gained only 0.1 to 0.2 eV in r²SCAN+rVV10. The other methods probably differ mostly over that, and not over the exchange. The vacancy rebuilds likewise. The whole face can rebuild to a lower form. Its own record lists a doubt.", "r²SCAN+rVV10": 2.73, "HSE06-D3(BJ)": 3.06, "rev-vdW-DF2": 2.63, "RPBE": 1.45, "ωB97M-V": 2.79}], "agreement": {"margin": 0.03, "all methods but RPBE": {"on_each_member's_sign": {"agree": 2, "disagree": 0}, "on_each_pair's_order": {"agree": 1, "disagree": 0}}, "all methods": {"on_each_member's_sign": {"agree": 2, "disagree": 0}, "on_each_pair's_order": {"agree": 1, "disagree": 0}}, "HSE06-D3(BJ) against r²SCAN+rVV10": {"on_each_member's_sign": {"agree": 2, "disagree": 0}, "on_each_pair's_order": {"agree": 1, "disagree": 0}, "mean_difference": 0.255, "mean_absolute_difference_as_percent_of_the_mean_size": 9.0, "mean_absolute_difference_in_changes_between_members_as_percent_of_their_mean_size": 71.4}, "rev-vdW-DF2 against r²SCAN+rVV10": {"on_each_member's_sign": {"agree": 2, "disagree": 0}, "on_each_pair's_order": {"agree": 1, "disagree": 0}, "mean_difference": -0.08, "mean_absolute_difference_as_percent_of_the_mean_size": 2.8, "mean_absolute_difference_in_changes_between_members_as_percent_of_their_mean_size": 19.0}, "ωB97M-V against r²SCAN+rVV10": {"on_each_member's_sign": {"agree": 2, "disagree": 0}, "on_each_pair's_order": {"agree": 1, "disagree": 0}, "mean_difference": 0.055, "mean_absolute_difference_as_percent_of_the_mean_size": 1.9, "mean_absolute_difference_in_changes_between_members_as_percent_of_their_mean_size": 4.8}, "RPBE against r²SCAN+rVV10": {"on_each_member's_sign": {"agree": 2, "disagree": 0}, "on_each_pair's_order": {"agree": 1, "disagree": 0}, "mean_difference": -1.21, "mean_absolute_difference_as_percent_of_the_mean_size": 42.7, "mean_absolute_difference_in_changes_between_members_as_percent_of_their_mean_size": 66.7}}}, {"quantity": "the energy of the whole removal from this site, in eV", "methods_and_checks": ["A model of a step in thermal atomic layer etching. Materials and reagents are varied systematically, so this pair needn't be a known or workable etch. Each value is the energy of its equation's right side less the left, so a large positive one is a very unfavourable step. What isn't in square brackets is a gas. Each gas is the one written molecule, though some would condense or form dimers, as those of Al and Ga do strongly. Plane-wave PAW DFT, with no zero-point terms. Learned potentials proposed the structures, r²SCAN+rVV10 converged them, and any other method is a single point on those. RPBE has no dispersion term, so can put a state that dispersion binds, as it does a large adsorbed molecule, far too high. This sort missed our check against the temperatures at which chlorosilanes and TiCl₄ begin to etch fluoride powders, which tests only an order. Over 17 cases, the energy of an atom's whole removal from one flat face in r²SCAN+rVV10 put 28 of 38 like pairs (74%) in the measured order, where the mark was 75% and chance gives 50%. Those cases rest on seven slabs, and no other ligand or sort of surface was tested. With two or more ligands on the atom, one search alone can miss a far lower form. "], "members": [{"member": "1", "note": "[surface] + HI → [vacancy] + PbFI + HF. With a first anionic ligand this site rebuilds locally, which in three cases gained only 0.1 to 0.2 eV in r²SCAN+rVV10. The other methods probably differ mostly over that, and not over the exchange. The vacancy rebuilds likewise. The whole face can rebuild to a lower form. Its own record lists a doubt.", "r²SCAN+rVV10": 2.19, "HSE06-D3(BJ)": 2.43, "rev-vdW-DF2": 2.71, "RPBE": 2.32, "ωB97M-V": 2.27}, {"member": "2", "note": "[surface] + 2 HI → [vacancy] + PbI₂ + 2 HF. With a first anionic ligand this site rebuilds locally, which in three cases gained only 0.1 to 0.2 eV in r²SCAN+rVV10. The other methods probably differ mostly over that, and not over the exchange. The vacancy rebuilds likewise. The whole face can rebuild to a lower form. Its own record lists a doubt.", "r²SCAN+rVV10": 1.44, "HSE06-D3(BJ)": 1.52, "rev-vdW-DF2": 2.01, "RPBE": 1.64, "ωB97M-V": 1.54}], "agreement": {"margin": 0.03, "all methods but RPBE": {"on_each_member's_sign": {"agree": 2, "disagree": 0}, "on_each_pair's_order": {"agree": 1, "disagree": 0}}, "all methods": {"on_each_member's_sign": {"agree": 2, "disagree": 0}, "on_each_pair's_order": {"agree": 1, "disagree": 0}}, "HSE06-D3(BJ) against r²SCAN+rVV10": {"on_each_member's_sign": {"agree": 2, "disagree": 0}, "on_each_pair's_order": {"agree": 1, "disagree": 0}, "mean_difference": 0.16, "mean_absolute_difference_as_percent_of_the_mean_size": 8.8, "mean_absolute_difference_in_changes_between_members_as_percent_of_their_mean_size": 21.3}, "rev-vdW-DF2 against r²SCAN+rVV10": {"on_each_member's_sign": {"agree": 2, "disagree": 0}, "on_each_pair's_order": {"agree": 1, "disagree": 0}, "mean_difference": 0.545, "mean_absolute_difference_as_percent_of_the_mean_size": 30.0, "mean_absolute_difference_in_changes_between_members_as_percent_of_their_mean_size": 6.7}, "ωB97M-V against r²SCAN+rVV10": {"on_each_member's_sign": {"agree": 2, "disagree": 0}, "on_each_pair's_order": {"agree": 1, "disagree": 0}, "mean_difference": 0.09, "mean_absolute_difference_as_percent_of_the_mean_size": 5.0, "mean_absolute_difference_in_changes_between_members_as_percent_of_their_mean_size": 2.7}, "RPBE against r²SCAN+rVV10": {"on_each_member's_sign": {"agree": 2, "disagree": 0}, "on_each_pair's_order": {"agree": 1, "disagree": 0}, "mean_difference": 0.165, "mean_absolute_difference_as_percent_of_the_mean_size": 9.1, "mean_absolute_difference_in_changes_between_members_as_percent_of_their_mean_size": 9.3}}}, {"quantity": "the energy of the whole removal from the bulk crystal, in eV", "methods_and_checks": ["A model of a step in thermal atomic layer etching. Materials and reagents are varied systematically, so this pair needn't be a known or workable etch. Each value is the energy of its equation's right side less the left, so a large positive one is a very unfavourable step. What isn't in square brackets is a gas. Each gas is the one written molecule, though some would condense or form dimers, as those of Al and Ga do strongly. Plane-wave PAW DFT, with no zero-point terms. Learned potentials proposed the structures, r²SCAN+rVV10 converged them, and any other method is a single point on those. RPBE has no dispersion term, so can put a state that dispersion binds, as it does a large adsorbed molecule, far too high. This sort missed our check against the temperatures at which chlorosilanes and TiCl₄ begin to etch fluoride powders, which tests only an order. Over 17 cases, the energy of an atom's whole removal from one flat face in r²SCAN+rVV10 put 28 of 38 like pairs (74%) in the measured order, where the mark was 75% and chance gives 50%. Those cases rest on seven slabs, and no other ligand or sort of surface was tested. With two or more ligands on the atom, one search alone can miss a far lower form. "], "members": [{"member": "1", "note": "[Pb's share of the crystal] + HI → PbFI + HF. Its own record lists a doubt.", "r²SCAN+rVV10": 1.92, "HSE06-D3(BJ)": 1.68, "rev-vdW-DF2": 1.68, "RPBE": 0.79, "ωB97M-V": 1.9}, {"member": "2", "note": "[Pb's share of the crystal] + 2 HI → PbI₂ + 2 HF. Its own record lists a doubt.", "r²SCAN+rVV10": 1.17, "HSE06-D3(BJ)": 0.78, "rev-vdW-DF2": 0.98, "RPBE": 0.11, "ωB97M-V": 1.17}], "agreement": {"margin": 0.03, "all methods but RPBE": {"on_each_member's_sign": {"agree": 2, "disagree": 0}, "on_each_pair's_order": {"agree": 1, "disagree": 0}}, "all methods": {"on_each_member's_sign": {"agree": 2, "disagree": 0}, "on_each_pair's_order": {"agree": 1, "disagree": 0}}, "HSE06-D3(BJ) against r²SCAN+rVV10": {"on_each_member's_sign": {"agree": 2, "disagree": 0}, "on_each_pair's_order": {"agree": 1, "disagree": 0}, "mean_difference": -0.315, "mean_absolute_difference_as_percent_of_the_mean_size": 20.4, "mean_absolute_difference_in_changes_between_members_as_percent_of_their_mean_size": 20.0}, "rev-vdW-DF2 against r²SCAN+rVV10": {"on_each_member's_sign": {"agree": 2, "disagree": 0}, "on_each_pair's_order": {"agree": 1, "disagree": 0}, "mean_difference": -0.215, "mean_absolute_difference_as_percent_of_the_mean_size": 13.9, "mean_absolute_difference_in_changes_between_members_as_percent_of_their_mean_size": 6.7}, "ωB97M-V against r²SCAN+rVV10": {"on_each_member's_sign": {"agree": 2, "disagree": 0}, "on_each_pair's_order": {"agree": 1, "disagree": 0}, "mean_difference": -0.01, "mean_absolute_difference_as_percent_of_the_mean_size": 0.6, "mean_absolute_difference_in_changes_between_members_as_percent_of_their_mean_size": 2.7}, "RPBE against r²SCAN+rVV10": {"on_each_member's_sign": {"agree": 2, "disagree": 0}, "on_each_pair's_order": {"agree": 1, "disagree": 0}, "mean_difference": -1.09, "mean_absolute_difference_as_percent_of_the_mean_size": 70.9, "mean_absolute_difference_in_changes_between_members_as_percent_of_their_mean_size": 9.3}}}, {"quantity": "the energy to take up the last ligand from another reagent, in eV", "methods_and_checks": ["A model of a step in thermal atomic layer etching. Materials and reagents are varied systematically, so this pair needn't be a known or workable etch. Each value is the energy of its equation's right side less the left, so a large positive one is a very unfavourable step. What isn't in square brackets is a gas. Each gas is the one written molecule, though some would condense or form dimers, as those of Al and Ga do strongly. Plane-wave PAW DFT, with no zero-point terms. Learned potentials proposed the structures, r²SCAN+rVV10 converged them, and any other method is a single point on those. RPBE has no dispersion term, so can put a state that dispersion binds, as it does a large adsorbed molecule, far too high. This sort missed our check against the temperatures at which chlorosilanes and TiCl₄ begin to etch fluoride powders, which tests only an order. Over 17 cases, the energy of an atom's whole removal from one flat face in r²SCAN+rVV10 put 28 of 38 like pairs (74%) in the measured order, where the mark was 75% and chance gives 50%. Those cases rest on seven slabs, and no other ligand or sort of surface was tested. With two or more ligands on the atom, one search alone can miss a far lower form. "], "members": [{"member": "1", "note": "[surface] + SiI₄ → [Pb with 1 I] + SiFI₃. With 1 I, 1 of the surface's own F has gone to a new site, and that state's energy includes this, on which the methods can differ much. With a first anionic ligand this site rebuilds locally, which in three cases gained only 0.1 to 0.2 eV in r²SCAN+rVV10. The other methods probably differ mostly over that, and not over the exchange. The vacancy rebuilds likewise. The whole face can rebuild to a lower form. Its own record lists a doubt.", "r²SCAN+rVV10": -1.32, "HSE06-D3(BJ)": -1.07, "rev-vdW-DF2": -0.67, "RPBE": 0.04, "ωB97M-V": -1.29}, {"member": "2", "note": "[Pb with 1 I] + SiI₄ → [Pb with 2 I] + SiFI₃. With 1 I, 1 of the surface's own F has gone to a new site, and that state's energy includes this, on which the methods can differ much. With 2 I, 1 of the surface's own F has gone to a new site, and that state's energy includes this, on which the methods can differ much. With a first anionic ligand this site rebuilds locally, which in three cases gained only 0.1 to 0.2 eV in r²SCAN+rVV10. The other methods probably differ mostly over that, and not over the exchange. The vacancy rebuilds likewise. The whole face can rebuild to a lower form. Its own record lists a doubt.", "r²SCAN+rVV10": -1.11, "HSE06-D3(BJ)": -1.22, "rev-vdW-DF2": -0.96, "RPBE": -0.82, "ωB97M-V": -1.11}], "agreement": {"margin": 0.03, "all methods but RPBE": {"on_each_member's_sign": {"agree": 2, "disagree": 0}, "on_each_pair's_order": {"agree": 0, "disagree": 1}}, "all methods": {"on_each_member's_sign": {"agree": 1, "disagree": 1}, "on_each_pair's_order": {"agree": 0, "disagree": 1}}, "HSE06-D3(BJ) against r²SCAN+rVV10": {"on_each_member's_sign": {"agree": 2, "disagree": 0}, "on_each_pair's_order": {"agree": 0, "disagree": 1}, "mean_difference": 0.07, "mean_absolute_difference_as_percent_of_the_mean_size": 14.8, "mean_absolute_difference_in_changes_between_members_as_percent_of_their_mean_size": 171.4}, "rev-vdW-DF2 against r²SCAN+rVV10": {"on_each_member's_sign": {"agree": 2, "disagree": 0}, "on_each_pair's_order": {"agree": 0, "disagree": 1}, "mean_difference": 0.4, "mean_absolute_difference_as_percent_of_the_mean_size": 32.9, "mean_absolute_difference_in_changes_between_members_as_percent_of_their_mean_size": 238.1}, "ωB97M-V against r²SCAN+rVV10": {"on_each_member's_sign": {"agree": 2, "disagree": 0}, "on_each_pair's_order": {"agree": 1, "disagree": 0}, "mean_difference": 0.015, "mean_absolute_difference_as_percent_of_the_mean_size": 1.2, "mean_absolute_difference_in_changes_between_members_as_percent_of_their_mean_size": 14.3}, "RPBE against r²SCAN+rVV10": {"on_each_member's_sign": {"agree": 1, "disagree": 1}, "on_each_pair's_order": {"agree": 0, "disagree": 1}, "mean_difference": 0.825, "mean_absolute_difference_as_percent_of_the_mean_size": 67.9, "mean_absolute_difference_in_changes_between_members_as_percent_of_their_mean_size": 509.5}}}, {"quantity": "the energy of the whole removal from this site by that reagent, in eV", "methods_and_checks": ["A model of a step in thermal atomic layer etching. Materials and reagents are varied systematically, so this pair needn't be a known or workable etch. Each value is the energy of its equation's right side less the left, so a large positive one is a very unfavourable step. What isn't in square brackets is a gas. Each gas is the one written molecule, though some would condense or form dimers, as those of Al and Ga do strongly. Plane-wave PAW DFT, with no zero-point terms. Learned potentials proposed the structures, r²SCAN+rVV10 converged them, and any other method is a single point on those. RPBE has no dispersion term, so can put a state that dispersion binds, as it does a large adsorbed molecule, far too high. This sort missed our check against the temperatures at which chlorosilanes and TiCl₄ begin to etch fluoride powders, which tests only an order. Over 17 cases, the energy of an atom's whole removal from one flat face in r²SCAN+rVV10 put 28 of 38 like pairs (74%) in the measured order, where the mark was 75% and chance gives 50%. Those cases rest on seven slabs, and no other ligand or sort of surface was tested. With two or more ligands on the atom, one search alone can miss a far lower form. "], "members": [{"member": "1", "note": "[surface] + SiI₄ → [vacancy] + PbFI + SiFI₃. With a first anionic ligand this site rebuilds locally, which in three cases gained only 0.1 to 0.2 eV in r²SCAN+rVV10. The other methods probably differ mostly over that, and not over the exchange. The vacancy rebuilds likewise. The whole face can rebuild to a lower form. Its own record lists a doubt.", "r²SCAN+rVV10": 1.62, "HSE06-D3(BJ)": 2.05, "rev-vdW-DF2": 2.2, "RPBE": 1.84, "ωB97M-V": 1.69}, {"member": "2", "note": "[surface] + 2 SiI₄ → [vacancy] + PbI₂ + 2 SiFI₃. With a first anionic ligand this site rebuilds locally, which in three cases gained only 0.1 to 0.2 eV in r²SCAN+rVV10. The other methods probably differ mostly over that, and not over the exchange. The vacancy rebuilds likewise. The whole face can rebuild to a lower form. Its own record lists a doubt.", "r²SCAN+rVV10": 0.29, "HSE06-D3(BJ)": 0.77, "rev-vdW-DF2": 1.01, "RPBE": 0.67, "ωB97M-V": 0.39}], "agreement": {"margin": 0.03, "all methods but RPBE": {"on_each_member's_sign": {"agree": 2, "disagree": 0}, "on_each_pair's_order": {"agree": 1, "disagree": 0}}, "all methods": {"on_each_member's_sign": {"agree": 2, "disagree": 0}, "on_each_pair's_order": {"agree": 1, "disagree": 0}}, "HSE06-D3(BJ) against r²SCAN+rVV10": {"on_each_member's_sign": {"agree": 2, "disagree": 0}, "on_each_pair's_order": {"agree": 1, "disagree": 0}, "mean_difference": 0.455, "mean_absolute_difference_as_percent_of_the_mean_size": 47.6, "mean_absolute_difference_in_changes_between_members_as_percent_of_their_mean_size": 3.8}, "rev-vdW-DF2 against r²SCAN+rVV10": {"on_each_member's_sign": {"agree": 2, "disagree": 0}, "on_each_pair's_order": {"agree": 1, "disagree": 0}, "mean_difference": 0.65, "mean_absolute_difference_as_percent_of_the_mean_size": 68.1, "mean_absolute_difference_in_changes_between_members_as_percent_of_their_mean_size": 10.5}, "ωB97M-V against r²SCAN+rVV10": {"on_each_member's_sign": {"agree": 2, "disagree": 0}, "on_each_pair's_order": {"agree": 1, "disagree": 0}, "mean_difference": 0.085, "mean_absolute_difference_as_percent_of_the_mean_size": 8.9, "mean_absolute_difference_in_changes_between_members_as_percent_of_their_mean_size": 2.3}, "RPBE against r²SCAN+rVV10": {"on_each_member's_sign": {"agree": 2, "disagree": 0}, "on_each_pair's_order": {"agree": 1, "disagree": 0}, "mean_difference": 0.3, "mean_absolute_difference_as_percent_of_the_mean_size": 31.4, "mean_absolute_difference_in_changes_between_members_as_percent_of_their_mean_size": 12.0}}}]}